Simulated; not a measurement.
{"formula": "NiVSe2", "space_group": "P2_1/m", "property": "plasma frequency and Fermi velocity", "method": {"name": "r²SCAN", "program": "The DFT code and BoltzTraP2 26.3.1", "known_error": "In our tests on 28 metals, its plasma frequencies missed the measured ones by 13% in the median and were mostly too high, most of all in the magnets Fe and FeSn, at 1.7 and 2.6 times the measured."}, "notes": ["BoltzTraP2 interpolated the bands from 396 irreducible k-points. The sums over the Fermi surface are at 300 K, without spin–orbit coupling. The plasma frequency is Drude's, unscreened. All electrons are taken to have one mean free path λ, which isn't calculated. Correlations that make electrons heavier are left out.", "These are the figures of the magnetic order that is given, and can change much with that order.", "The remaining notes are on the crystal's structure and ground state.", "Without a U, r²SCAN can turn an insulating sulfide or selenide with moments into a metal, as r²SCAN did GaV₄S₈ in our tests, though most such metals had no gap in HSE06 either.", "r²SCAN can give a metal moments that are too large, or that the real one lacks, and can choose the wrong order."], "values": {"plasma_frequency_eV": 1.69, "rms_fermi_velocity_1e5_m_per_s": 1.77, "resistivity_times_mean_free_path_1e-16_ohm_m2": 35.4, "lowest_plasma_frequency_eV": 1.06, "highest_plasma_frequency_eV": 2.17, "resistivity_times_mean_free_path_along_best_axis_1e-16_ohm_m2": 21.4, "resistivity_times_mean_free_path_along_worst_axis_1e-16_ohm_m2": 77.6, "spin_polarisation_of_current_percent": 29}, "structure": {"cell": {"a": 6.405, "b": 3.66, "c": 6.587, "beta": 108.13}, "sites": [["Ni", "2e", 0.1057, 0.25, 0.109], ["V", "2e", 0.2938, 0.25, 0.5245], ["Se", "2e", 0.4932, 0.25, 0.2433], ["Se", "2e", 0.9948, 0.25, 0.7169]], "relaxed_in": "r²SCAN", "starting_structure": "a calculated one from the Alexandria database"}, "ground_state": {"method": "r²SCAN", "program": "dft", "energy_above_hull_meV_per_atom": 70, "magnetic_order": "ferrimagnetic"}, "notes_on_the_results": {"notes": ["The plasma frequency is 2.17 eV along b, 1.64 normal to the ab plane and 1.06 along a, with a root mean square of 1.69.", "The resistivity times λ is 21.4 × 10⁻¹⁶ Ω m² along b, 39.9 normal to the ab plane and 77.6 along a, with a harmonic mean of 35.4.", "The mean plasma frequency is 1.35 eV for the majority spin and 1.01 eV for the minority spin, which add in squares. In these sums the two spins have 0.57 and 0.06 states per eV and atom, with root-mean-square velocities of 1.50 and 3.45 × 10⁵ m/s. With one relaxation time, the current's spin polarisation is 29%, in favour of the majority spin."]}, "run_times": {"this_property": ["r²SCAN single point with band energies, 3 runs (8 atoms, 768 k-points, spin-polarised): from 39 s (bands at 144 k-points) to 58 s (bands at 396 k-points) on 16 vCPUs (Intel Xeon), summing to 2.6 min.", "BoltzTraP2, band interpolation and Boltzmann transport, 2 runs (8 atoms, 11 bands): 5 s (396 irreducible k-points) and 6 s (144 irreducible k-points) on 4 vCPUs (AMD EPYC).", "Together these used 42 vCPU-minutes."]}}